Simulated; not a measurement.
{"formula": "LaPt4In", "space_group": "F-43m", "property": "phonon-limited electrical resistivity", "method": {"name": "An attempt at harmonic phonons and their coupling to the electrons by linear response in r²SCAN, without spin–orbit coupling", "program": "dft", "known_error": "In our tests, several metals that have been made had an imaginary phonon in PBEsol, and of the 48 that didn't, three had one in r²SCAN."}, "structure": {"cell": {"a": 7.698}, "sites": [["La", "4a", 0, 0, 0], ["Pt", "16e", 0.6242, 0.6242, 0.6242], ["In", "4c", 0.25, 0.25, 0.25]], "relaxed_in": "r²SCAN", "starting_structure": "a calculated one from the Materials Project"}, "values": {"resistivity_300K_microohm_cm": null}, "ground_state": {"method": "r²SCAN", "program": "dft", "energy_above_hull_meV_per_atom": 0, "magnetic_order": "none"}, "notes_on_the_results": {"notes": ["No value is given. In r²SCAN it has an imaginary harmonic phonon, of 1.2i meV at q = (1, 0, 0) in the reciprocal axes of the cell that is given, which is small enough to be an error of the meshes or the functional. Over the two modes of that frequency, Pt has 95% of the atoms' mean square displacement. Of the mean square motion between Pt and its nearest neighbours (Pt), nearly all is across the bonds. There were 2 runs, in which the phonons' mesh, the k-points and the Fermi surface's mesh stood for supercells of the following widths. At 13, 27 and 80 Å, a calculated phonon was imaginary, at 1.8i meV. At 13, 40 and 80 Å, a calculated phonon was imaginary, at 1.2i meV. Spin–orbit coupling is left out, which may matter with Pt."]}, "run_times": {"this_property": ["r²SCAN single point, 2 runs (6 atoms): 6 s (5×5×5 k-mesh) and 13 s (9×9×9 k-mesh) on 4 vCPUs (AMD EPYC).", "r²SCAN relaxation (6 atoms, 7×7×7 k-mesh, 2 steps): 12 s on 4 vCPUs (AMD EPYC).", "r²SCAN DFPT electron–phonon coupling with its ground state, Boltzmann resistivity and Eliashberg equations, stopped early after an imaginary phonon, 2 runs (6 atoms, 16-point q-mesh): 12 min (128 k-points) and 28 min (432 k-points) on 16 vCPUs (AMD EPYC).", "Together these used 11 vCPU-hours."]}}